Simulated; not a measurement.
{"property": "adsorption energy beyond DFT", "adsorbate": "pyridine", "adsorbate_name": "pyridine", "adsorbate_formula": "C5H5N", "surface": "bare monoclinic ZrO₂(-111)", "series": ["Adsorption of aromatic rings on bare monoclinic ZrO₂(-111), changing the ring", "Adsorption of pyridine on bare oxides, changing the oxide", "Adsorption of pyridine on monoclinic ZrO₂(-111), changing how the surface is ended"], "definition": "The energy of the slab with one adsorbate, less those of the relaxed clean slab and the free adsorbate, so that a negative one means binding. It has no zero-point, thermal or spin–orbit term.", "slab": "The slab was cut from the bulk crystal, with 3 trilayers, of which the lowest is held. Its back is bare and relaxed. Its cell has 72 O and 36 Zr, and one adsorbate on one side, which is 0.75 per nm².", "structures": "A value beyond DFT is from single points on r²SCAN+rVV10's lattice and structures, and not at its own minimum. The structure with the adsorbate is the lowest found in which it stays whole, from poses that learned potentials proposed. Its N is bonded to 1 Zr of the surface.", "methods": {"RPA": "Exact exchange and the RPA's correlation on PBEsol's orbitals, with PAW, cutoffs of 570 eV for the orbitals and 200 eV for the response, and the DFT code's own corrections for that cutoff and for the mesh. It takes the whole slab, without spin, in a cell 24 Å high, with the Γ point, and the free adsorbate in a box. rSE adds renormalised single excitations.", "the functionals": "Plane-wave PAW DFT, with a dipole correction and Gaussian smearing of 0.01 eV, extrapolated to none. r²SCAN+rVV10 relaxed the slabs at a cutoff of 570 eV with the Γ point. rev-vdW-DF2, RPBE-D3, HSE06-D3 and ωB97M-V are self-consistent single points on those structures, at 510 eV (570 for ωB97M-V). D3 is the dftd3 library's, with zero damping for RPBE and Becke–Johnson damping for HSE06. The free adsorbate is in a box, at Γ, relaxed from a conformer that the learned potential OrbMol chose. The DFT code's cutoffs are the middle of a smooth edge, and its single points have its search for lower electronic states. The slab's runs have no spin, and that with the adsorbate was tested for a magnetic state."}, "known_errors": {"beyond DFT": "This sort of face and adsorbate is unchecked against measurements. Against 13 measured energies of small molecules on bare TiO₂, RPA+rSE erred by 0.23 eV (29%) on average, nearly all by binding too strongly, which missed our marks; RPA erred by 0.06 eV (8%) on average, which met our marks; r²SCAN+rVV10 erred by 0.14 eV (18%) in the same cases. rSE can overshoot in bonds to a metal with an empty d shell. In 76 adsorptions on covalent faces, mostly weak ones (with a median of 0.4 eV), correcting a cluster to CCSD(T) moved RPA+rSE by 0.03 eV (6%) on average, and the RPA alone lay 0.09 eV (17%) from the result. In tests of convergence alone, a finer mesh or a higher response cutoff moved the RPA by 0.01 eV (1%) on average.", "the functionals": "Against 25 measured energies of small molecules on bare MgO, TiO₂ and ZnO, r²SCAN+rVV10 passed our check. It missed them by 0.12 eV on average (20% of their mean), always binding too strongly, and changes between like cases by 0.08 eV (23%). The other methods' errors in the energies were 9% in rev-vdW-DF2, 17% in RPBE-D3, 24% in HSE06-D3 and 19% in ωB97M-V. In 76 adsorptions of molecules on silicon and, less often, its oxide and nitride, mostly weak ones, the mean differences from our values corrected to CCSD(T) were 8% (0.05 eV) for r²SCAN+rVV10, 10% for rev-vdW-DF2, 12% for ωB97M-V, 15% for RPBE-D3 and 17% for HSE06-D3. In 70 random cases, two searches that were at least as thorough as this one differed by over 0.05 eV in five (by up to 1.2 eV, or about 50%), and in a sixth only one of them found a minimum with the molecule whole. So a lower structure is missed in a few per cent or more. In 25 cases, 1.3 to 2 times the area moved the energy by 0.02 eV on average (1%), and 0.19 at most. In 27 cases on nine crystalline faces, a slab half as thick again moved it by 0.01 eV on average (1%) and 0.08 at most, but on rutile TiO₂(110) the thickness moved it by up to 0.3 eV (12%)."}, "adsorption_energy_eV": {"RPA+rSE": -1.45, "RPA": -1.31, "r²SCAN+rVV10": -1.41, "rev-vdW-DF2": -1.27, "RPBE-D3": -1.23, "HSE06-D3": -1.5, "ωB97M-V": -1.47}, "agreement": "All the methods agree on the sign.", "parts_of_RPA+rSE_eV": {"without_correlation": -0.32, "RPA_correlation": -0.99, "single_excitations": -0.14}, "structure": {"about": "In Å, from the slab's nearest atom, with z along the outward normal.", "cell_ang": [[11.97, 0.0, 0.0], [-4.981, 11.115, 0.0], [0.0, 0.0, 30.0]], "adsorbate": ["C 0.37 -4.11 3.81", "C 0.69 -5.27 3.11", "C 0.89 -5.19 1.74", "N 0.78 -4.04 1.06", "C 0.46 -2.93 1.73", "C 0.26 -2.92 3.11", "H 0.21 -4.14 4.88", "H 0.78 -6.23 3.60", "H 1.11 -6.08 1.16", "H 0.34 -2.01 1.16", "H 0.01 -1.99 3.60"], "nearest_atoms_of_the_slab": ["O 0.00 0.00 0.00", "Zr 1.04 -4.26 -1.32", "O -0.65 -7.34 0.00", "O -0.15 -2.45 -1.21", "O 3.01 -4.72 -0.59", "O -0.95 -4.82 -1.10", "O 2.30 -8.29 -0.43", "Zr 1.10 -0.80 -1.46", "O 1.45 -6.27 -1.92", "O 2.97 -0.88 -0.45", "Zr 3.52 -6.74 -1.17", "Zr 0.43 -8.20 -1.43", "Zr -2.16 -3.05 -1.20", "O -2.76 -0.96 -0.53", "O 2.24 -2.71 -2.12"]}, "run_times": ["the RPA on PBEsol's orbitals, in the DFT code, 2 runs (108 to 119 atoms): 74 to 77 s each on one H200.", "the RPA on PBEsol's orbitals, for the free adsorbate, in the DFT code (11 atoms): 29 s on one H200."]}